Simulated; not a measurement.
{"formula": "KUCl6", "space_group": "C2", "property": "effective masses", "method": {"name": "r²SCAN+U without spin–orbit coupling or phonons, as the bare bands' conductivity masses, averaged over each edge's carriers at 300 K", "program": "The DFT code and BoltzTraP2 26.3.1"}, "notes": ["A carrier's mass is the harmonic mean over directions.", "The distance to the next band is the least at one k-point, among the states within 0.1 eV of the edge.", "A density-of-states mass is that of one band with both spins which would hold as many carriers.", "The moments are held in their order, which a real crystal may have lost at 300 K. Another order, even of nearly the same energy, can halve or double a heavy mass.", "Values are capped at 50 mₑ. A heavier mass is only rough, and the interpolation's noise can make it far too light.", "These masses can depend strongly on the U, and with the same U two codes differed by a quarter in one of our tests. Real carriers in such a crystal may hop as small polarons, which are left out.", "In reality an actinide's 5f bands are much changed by spin–orbit coupling and by correlation, which are left out, so the figures for any edge that is made of them are only a rough guide.", "Coordinates of k are in the reciprocal axes of the conventional cell.", "The remaining notes are on the crystal's structure and ground state.", "The ground state's moments on uranium are the spins alone, without the orbital moments that spin–orbit coupling brings. The real moments on uranium, and their order, may be quite different, or they may vanish.", "In our tests on UO₂, CeO₂ and CeF₃, the gap in r²SCAN+U was about 1 to 3 eV too narrow (against the measured gaps in Chen and Kaltsoyannis, J. Phys. Chem. C 126, 11426, 2022; Lukens et al., Chemical Science, 2023; and Itoh et al., Journal of Luminescence, 2009).", "With spin–orbit coupling a gap in r²SCAN+U is usually too narrow, so it needn't be nearer the real one than the gap without.", "r²SCAN+U can choose the wrong magnetic order, or give one to a crystal that really has none."], "caution": "Some of these results are doubtful; see the notes after them.", "structure": {"cell": {"a": 6.53, "b": 12.5, "c": 7.435, "beta": 108.22}, "sites": [["K", "2a", 0, 0, 0], ["U", "2b", 0, 0.193, 0.5], ["Cl", "4c", 0.2189, 0.1917, 0.2725], ["Cl", "4c", 0.2411, 0.049, 0.6997], ["Cl", "4c", 0.2434, 0.3363, 0.6956]], "relaxed_in": "r²SCAN+U (U = 1 eV on uranium)", "starting_structure": "a calculated one, made by putting other elements into a structure from the Materials Project or the Crystallography Open Database and relaxing it with the learned potential PET-OMat"}, "values": {"electron_mass_mₑ": 32, "electron_masses_by_direction_mₑ": {"at 19° from the normal to the ab plane": 23, "along b": 39, "at 19° from a": 41}, "electron_density_of_states_mass_mₑ": 10, "effective_density_of_conduction_states_at_300_K_per_cm3": 8.3e+20, "conduction_bottom_at": "zone-boundary point k = (0, 0, 0.5)", "distance_to_the_next_conduction_band_of_its_spin_eV": 0.0, "distance_to_the_conduction_bottom_of_the_other_spin_eV": 0.44, "hole_mass_mₑ": "over 50", "hole_masses_by_direction_mₑ": {"along a": "over 50", "along b": "over 50", "normal to the ab plane": "over 50"}, "hole_density_of_states_mass_mₑ": 25, "effective_density_of_valence_states_at_300_K_per_cm3": 3.1e+21, "valence_top_at": "zone-boundary point k = (0, 0, 0.5)", "distance_to_the_next_valence_band_of_its_spin_eV": 0.28, "distance_to_the_valence_top_of_the_other_spin_eV": 0.32}, "ground_state": {"method": "r²SCAN+U", "program": "dft", "energy_above_hull_meV_per_atom": 19, "magnetic_order": "ferromagnetic", "kind_of_order_is_decided_in_this_method": false}, "notes_on_the_results": {"notes": ["Holes, whose edge lies at the zone-boundary point k = (0, 0, 0.5): 2100 mₑ along a, 9200 along b and 64000 normal to the ab plane, with a harmonic mean of 5000. Their density-of-states mass, that of one band with both spins which would hold as many carriers as all their valleys do, is 24.9 mₑ. At the edge's own wavevector, the next band of its spin lies 0.32 eV lower. Among the states within 0.1 eV of the edge, that vertical distance falls to about 0.28 eV. The other spin's edge lies about 0.32 eV lower.", "HSE06 puts the valence top at zone-boundary point k = (0, 1, 0), so the holes' masses may differ from these.", "A check of the slopes at some points suggests that the interpolation makes the electrons about 9% too heavy.", "The remaining notes are on the crystal's structure and ground state.", "The crystal lies 19 meV per atom above another structure of this formula, one built by analogy with a form of KTaCl₆, in space group C2/c.", "The magnetic order is undecided, since the lowest states are too close to rank with confidence."], "on_the_method": {"known_error": "We have no test on magnets or on bands as narrow as its electrons' and holes', whose masses depend strongly on the functional and the U, and whose real carriers often hop as small polarons."}}, "run_times": {"this_property": ["r²SCAN+U single point with band energies, 5 runs (8 atoms, 180 k-points, spin-polarised): from 31 s (bands at 1 k-point) to 2.2 min (bands at 320 k-points) on 16 vCPUs (Intel Xeon), summing to 5.8 min.", "BoltzTraP2, band interpolation and Boltzmann transport (8 atoms, 16 bands, 129 irreducible k-points): 6 s on 4 vCPUs (Intel Xeon).", "Together these used 93 vCPU-minutes."]}}